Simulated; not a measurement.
{"formula": "TaRh3", "space_group": "Pm-3m", "property": "plasma frequency and Fermi velocity", "method": {"name": "r²SCAN", "program": "The DFT code and BoltzTraP2 26.3.1", "known_error": "In our tests on 28 metals, its plasma frequencies missed the measured ones by 13% in the median and were mostly too high, most of all in the magnets Fe and FeSn, at 1.7 and 2.6 times the measured."}, "notes": ["BoltzTraP2 interpolated the bands from 140 irreducible k-points. The sums over the Fermi surface are at 300 K, without spin–orbit coupling. The plasma frequency is Drude's, unscreened. All electrons are taken to have one mean free path λ, which isn't calculated. Correlations that make electrons heavier are left out."], "values": {"plasma_frequency_eV": 5.7, "rms_fermi_velocity_1e5_m_per_s": 6.23, "resistivity_times_mean_free_path_1e-16_ohm_m2": 9.97}, "structure": {"cell": {"a": 3.864}, "sites": [["Ta", "1a", 0, 0, 0], ["Rh", "3c", 0, 0.5, 0.5]], "relaxed_in": "r²SCAN", "starting_structure": "a measured one from the Crystallography Open Database"}, "ground_state": {"method": "r²SCAN", "program": "dft", "energy_above_hull_meV_per_atom": 0, "magnetic_order": "none"}, "run_times": {"this_property": ["r²SCAN single point with band energies, 3 runs (4 atoms, 686 k-points): from 5 s (bands at 60 k-points) to 11 s (bands at 320 k-points) on 4 vCPUs (Intel Xeon), summing to 23 s.", "BoltzTraP2, band interpolation and Boltzmann transport, 2 runs (4 atoms, 5 bands): 14 s (60 irreducible k-points) and 16 s (140 irreducible k-points) on 4 vCPUs (AMD EPYC).", "Together these used 3.5 vCPU-minutes."]}}